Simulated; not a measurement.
{"formula": "Ti4FeRu5", "space_group": "P4/mmm", "property": "magnetocrystalline anisotropy and orbital moments", "method": {"name": "r²SCAN with spin–orbit coupling, in the projected form, by second variation, summed by tetrahedra", "program": "dft", "known_error": "On 20 ferromagnetic metals in our tests, given their measured structures and orders, it had the measured easy direction for 16 and the anisotropy constant within a factor of two for 10, but another order can reverse its sign. r²SCAN has no unique form for spins that can tilt. On 60 random magnets with small cells, in the DFT code but with smearing, older PAW data and coarser k-meshes, the spin–orbit part in its multicollinear form, which we trust less, differed from the projected form's by a median of 21%, and had the other sign for 6. In the projected form, second variation came within 10% of self-consistent runs for 56 of the 58 of those that had both."}, "notes": ["The anisotropy is for 0 K, and includes the dipolar energy. We haven't tested the orbital moments against measurements.", "An element's sites are numbered as they come in the structure.", "The remaining notes are on the crystal's structure and ground state.", "r²SCAN puts the magnetic metals Cr, Fe and Co too low in energy beside many of their compounds, so one that has been made can seem unstable, most of all where that element is among its competing phases.", "r²SCAN can give a metal moments that are too large, or that the real one lacks, and can choose the wrong order."], "caution": "The crystal's structure or ground state is in some doubt; see the notes after the results.", "values": {"anisotropy_constant_MJ_per_m3": -0.7, "anisotropy_energy_meV_per_magnetic_atom": -0.62, "easy_plane_at_right_angles_to": "c", "direction_is_clear_of_the_k_point_error": true, "orbital_moments_μB": {"spins along c": {"Fe": 0.058, "Ru2": 0.019, "Ru3": 0.003}, "spins along a": {"Fe": 0.061, "Ru2": 0.02, "Ru3": 0.001}}}, "structure": {"cell": {"a": 3.06, "c": 15.16}, "sites": [["Ti", "2g", 0, 0, 0.194], ["Ti", "2g", 0, 0, 0.3979], ["Fe", "1a", 0, 0, 0], ["Ru", "1d", 0.5, 0.5, 0.5], ["Ru", "2h", 0.5, 0.5, 0.0974], ["Ru", "2h", 0.5, 0.5, 0.2985]], "relaxed_in": "r²SCAN", "starting_structure": "a calculated one from the Alexandria database"}, "ground_state": {"method": "r²SCAN", "program": "dft", "energy_above_hull_meV_per_atom": 8, "magnetic_order": "antiferromagnetic", "kind_of_order_is_decided_in_this_method": false}, "notes_on_the_results": {"notes": ["In the calculated order, spins are parallel out to 13.68 Å, and opposed in all of the Fe–Fe pairs at 15.16 Å and in none at 15.30 Å. The real crystal's pattern can be another.", "Spin–orbit coupling is added to the collinear state by second variation. In r²SCAN the spin moments within atomic spheres are Fe ±3.43, Ru2 ±0.56 μB. The magnetic atoms are taken to be those of Fe.", "The spins lie in the plane at right angles to c. Along c they cost 0.62 meV per magnetic atom more, so K = −0.70 MJ/m³, to within about 0.01 from the k-points and how they are summed.", "In meV per magnetic atom, the energy along a less that along c is made of −0.44 from spin–orbit coupling in second variation with smearing, +0.02 from removing the smearing and −0.19 from the dipolar fields between the atoms (without a sample's shape). Half the change in each element's spin–orbit energy is Ti +0.01, Fe −0.07, Ru −0.37. That splits what two elements cause together equally between them, and would add up to the first part if second order were exact.", "Orbital moments are means over a site's atoms, projected on orthogonalised (Löwdin) atomic orbitals, in second variation, and positive where parallel to the atom's spin.", "The dipolar part is summed over the spin density of the run without spin–orbit coupling. It leaves out each atom's field on itself, taking an atom to be all the points that lie nearest to it.", "In its projected form, r²SCAN sees the spin density only along the direction that is being tested, so a tilt of the spins away from that direction has no exchange field.", "The finest k-mesh has 1,296 points. The directions' energies are summed on it by tetrahedra, which have no smearing but converge more slowly with the k-mesh. The density, the spin and orbital moments and the elements' shares have a Gaussian smearing of 0.1 eV. The PAW data and the cutoff, of 561 eV, are the defaults of the DFT code.", "The remaining notes are on the crystal's structure and ground state.", "The magnetic order is undecided, since the lowest states are too close to rank with confidence."]}, "run_times": {"this_property": ["r²SCAN single point (20 atoms, 162 k-points, spin-polarised): 67 s on 8 vCPUs (Intel Xeon).", "NumPy and SciPy, dipolar sum over the spin density: 16 s on 8 vCPUs (Intel Xeon).", "r²SCAN single point with force-theorem magnetic anisotropy, continued from the converged state, 2 runs (20 atoms, 162 k-points, spin-polarised): 3.9 min and 12 min (1,296-point k-mesh for the non-self-consistent bands) on 8 vCPUs (Intel Xeon).", "Together these used 2.3 vCPU-hours."]}}